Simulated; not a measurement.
{"series": "the step Si–Si + H₂ → Si–H + H–Si, at the O vacancy of amorphous SiO₂ in a stack of HfO₂/SiO₂ on Si₀.₇₅Ge₀.₂₅(001), by its depth at interface 1, the upper (001) face of Si₀.₇₅Ge₀.₂₅ under SiO₂", "what_changes": "its depth, and with it the local bonds and strain, which differ from site to site", "about": "These values are gathered from the members' own records, and the series may have further members that aren't given here. A pair of members is compared in the methods that have both. The methods disagree on it if two put it in opposite orders, each by more than any stated margin, and it's otherwise too close to tell if one is within that margin. Signs are counted likewise. A percentage is null where the mean size is within the margin. Agreement between methods doesn't show that they're right.", "quantities": [{"quantity": "the barrier from the start, in eV", "methods_and_checks": ["Plane-wave PAW DFT, with waves that fade out about a cutoff of 510 eV and end at 561, the one k-point (¼, ¼, ¼) and 0.01 eV of Gaussian smearing. A learned potential proposed each route, and r²SCAN and HSE06 each relaxed its ends and its elastic band, unless a member's note says otherwise. The other hybrids are single points on HSE06's path, and the other functionals on r²SCAN's. Each member has its own lowest route, so the partner atoms can differ, as well as what the series changes. A route has a start and an end. Each is this route's own local minimum, with the reactants or the products side by side, and their lowest form can lie well under it. A site alone was relaxed once from the clean stack's structure, with no search for lower forms. Against 10 measured activation energies of H₂'s reaction with dangling bonds and of the H's loss, with zero-point terms, HSE06 was 0.35 eV off on average (16% of their size). That missed our marks, but beat predicting no change between like cases. The others' mean misses were: HISS 0.36 eV (17%), r²SCAN 0.39 eV (18%). At the Si and Ge of a channel, its barriers counted from H₂ in the gas were on average 0.33 eV too low (21%), and its energies to free an H atom 0.48 eV too high (18%). Some of the measured barriers count from H₂ dissolved in the oxide, which could move that first error by 0.1 eV (6%) either way. Those are all in Si, SiGe, SiC or SiO₂, and no other material's, passivant's or step's energy was checked."], "members": [{"member": "at a depth of -0.3 Å (O99, which was bonded to two O, one Ge and one Si)", "HSE06": 2.41, "HISS": 2.55, "r²SCAN": 2.37, "r²SCAN+rVV10": 2.37, "RPBE": 2.43}, {"member": "at a depth of 0.7 Å (O100, which was bonded to four O)", "note": "In r²SCAN another route's start, with the reactants placed otherwise, lies 0.41 eV under this one's, so the barrier from there is that much higher.", "HSE06": 1.19, "HISS": 1.32, "r²SCAN": 1.12, "r²SCAN+rVV10": 1.12, "RPBE": 1.08}, {"member": "at a depth of 1.2 Å (O107, which was bonded to four O)", "note": "The two paths differ in whether Hf245–O249 changes, so some of the functionals' spread may come from that."}]}, {"quantity": "the reverse barrier, in eV", "methods_and_checks": ["Plane-wave PAW DFT, with waves that fade out about a cutoff of 510 eV and end at 561, the one k-point (¼, ¼, ¼) and 0.01 eV of Gaussian smearing. A learned potential proposed each route, and r²SCAN and HSE06 each relaxed its ends and its elastic band, unless a member's note says otherwise. The other hybrids are single points on HSE06's path, and the other functionals on r²SCAN's. Each member has its own lowest route, so the partner atoms can differ, as well as what the series changes. A route has a start and an end. Each is this route's own local minimum, with the reactants or the products side by side, and their lowest form can lie well under it. A site alone was relaxed once from the clean stack's structure, with no search for lower forms. Against 10 measured activation energies of H₂'s reaction with dangling bonds and of the H's loss, with zero-point terms, HSE06 was 0.35 eV off on average (16% of their size). That missed our marks, but beat predicting no change between like cases. The others' mean misses were: HISS 0.36 eV (17%), r²SCAN 0.39 eV (18%). At the Si and Ge of a channel, its barriers counted from H₂ in the gas were on average 0.33 eV too low (21%), and its energies to free an H atom 0.48 eV too high (18%). Some of the measured barriers count from H₂ dissolved in the oxide, which could move that first error by 0.1 eV (6%) either way. Those are all in Si, SiGe, SiC or SiO₂, and no other material's, passivant's or step's energy was checked."], "members": [{"member": "at a depth of -0.3 Å (O99, which was bonded to two O, one Ge and one Si)", "HSE06": 1.66, "HISS": 1.86, "r²SCAN": 1.56, "r²SCAN+rVV10": 1.55, "RPBE": 1.47}, {"member": "at a depth of 0.7 Å (O100, which was bonded to four O)", "note": "In r²SCAN another route's start, with the reactants placed otherwise, lies 0.41 eV under this one's, so the barrier from there is that much higher.", "HSE06": 2.41, "HISS": 2.67, "r²SCAN": 2.35, "r²SCAN+rVV10": 2.33, "RPBE": 2.23}, {"member": "at a depth of 1.2 Å (O107, which was bonded to four O)", "note": "The two paths differ in whether Hf245–O249 changes, so some of the functionals' spread may come from that.", "HSE06": 3.28, "HISS": 3.73, "r²SCAN": 3.17, "r²SCAN+rVV10": 3.15, "RPBE": 2.52}], "agreement": {"margin": 0.05, "all methods": {"on_each_member's_sign": {"agree": 3, "disagree": 0}, "on_each_pair's_order": {"agree": 3, "disagree": 0}}, "HISS against HSE06": {"on_each_member's_sign": {"agree": 3, "disagree": 0}, "on_each_pair's_order": {"agree": 3, "disagree": 0}, "mean_difference": 0.303, "mean_absolute_difference_as_percent_of_the_mean_size": 12.4, "mean_absolute_difference_in_changes_between_members_as_percent_of_their_mean_size": 15.4}, "r²SCAN against HSE06": {"on_each_member's_sign": {"agree": 3, "disagree": 0}, "on_each_pair's_order": {"agree": 3, "disagree": 0}, "mean_difference": -0.09, "mean_absolute_difference_as_percent_of_the_mean_size": 3.7, "mean_absolute_difference_in_changes_between_members_as_percent_of_their_mean_size": 3.1}, "r²SCAN+rVV10 against HSE06": {"on_each_member's_sign": {"agree": 3, "disagree": 0}, "on_each_pair's_order": {"agree": 3, "disagree": 0}, "mean_difference": -0.107, "mean_absolute_difference_as_percent_of_the_mean_size": 4.4, "mean_absolute_difference_in_changes_between_members_as_percent_of_their_mean_size": 3.1}, "RPBE against HSE06": {"on_each_member's_sign": {"agree": 3, "disagree": 0}, "on_each_pair's_order": {"agree": 3, "disagree": 0}, "mean_difference": -0.377, "mean_absolute_difference_as_percent_of_the_mean_size": 15.4, "mean_absolute_difference_in_changes_between_members_as_percent_of_their_mean_size": 35.8}}}, {"quantity": "the reaction energy, in eV", "methods_and_checks": ["Plane-wave PAW DFT, with waves that fade out about a cutoff of 510 eV and end at 561, the one k-point (¼, ¼, ¼) and 0.01 eV of Gaussian smearing. A learned potential proposed each route, and r²SCAN and HSE06 each relaxed its ends and its elastic band, unless a member's note says otherwise. The other hybrids are single points on HSE06's path, and the other functionals on r²SCAN's. Each member has its own lowest route, so the partner atoms can differ, as well as what the series changes. A route has a start and an end. Each is this route's own local minimum, with the reactants or the products side by side, and their lowest form can lie well under it. A site alone was relaxed once from the clean stack's structure, with no search for lower forms. Against 10 measured activation energies of H₂'s reaction with dangling bonds and of the H's loss, with zero-point terms, HSE06 was 0.35 eV off on average (16% of their size). That missed our marks, but beat predicting no change between like cases. The others' mean misses were: HISS 0.36 eV (17%), r²SCAN 0.39 eV (18%). At the Si and Ge of a channel, its barriers counted from H₂ in the gas were on average 0.33 eV too low (21%), and its energies to free an H atom 0.48 eV too high (18%). Some of the measured barriers count from H₂ dissolved in the oxide, which could move that first error by 0.1 eV (6%) either way. Those are all in Si, SiGe, SiC or SiO₂, and no other material's, passivant's or step's energy was checked."], "members": [{"member": "at a depth of -0.3 Å (O99, which was bonded to two O, one Ge and one Si)", "HSE06": 0.75, "HISS": 0.69, "r²SCAN": 0.81, "r²SCAN+rVV10": 0.83, "RPBE": 0.96}, {"member": "at a depth of 0.7 Å (O100, which was bonded to four O)", "note": "In r²SCAN another route's start, with the reactants placed otherwise, lies 0.41 eV under this one's, so the barrier from there is that much higher.", "HSE06": -1.21, "HISS": -1.35, "r²SCAN": -1.23, "r²SCAN+rVV10": -1.22, "RPBE": -1.15}, {"member": "at a depth of 1.2 Å (O107, which was bonded to four O)", "note": "The two paths differ in whether Hf245–O249 changes, so some of the functionals' spread may come from that.", "HSE06": -1.21, "HISS": -1.61, "r²SCAN": -1.09, "r²SCAN+rVV10": -1.06, "RPBE": -0.33}], "agreement": {"margin": 0.05, "all methods": {"on_each_member's_sign": {"agree": 3, "disagree": 0}, "on_each_pair's_order": {"agree": 2, "disagree": 1}}, "HISS against HSE06": {"on_each_member's_sign": {"agree": 3, "disagree": 0}, "on_each_pair's_order": {"agree": 2, "disagree": 0, "too_close_to_tell": 1}, "mean_difference": -0.2, "mean_absolute_difference_as_percent_of_the_mean_size": 18.9, "mean_absolute_difference_in_changes_between_members_as_percent_of_their_mean_size": 17.3}, "r²SCAN against HSE06": {"on_each_member's_sign": {"agree": 3, "disagree": 0}, "on_each_pair's_order": {"agree": 2, "disagree": 0, "too_close_to_tell": 1}, "mean_difference": 0.0533, "mean_absolute_difference_as_percent_of_the_mean_size": 6.3, "mean_absolute_difference_in_changes_between_members_as_percent_of_their_mean_size": 7.1}, "r²SCAN+rVV10 against HSE06": {"on_each_member's_sign": {"agree": 3, "disagree": 0}, "on_each_pair's_order": {"agree": 2, "disagree": 0, "too_close_to_tell": 1}, "mean_difference": 0.0733, "mean_absolute_difference_as_percent_of_the_mean_size": 7.6, "mean_absolute_difference_in_changes_between_members_as_percent_of_their_mean_size": 8.2}, "RPBE against HSE06": {"on_each_member's_sign": {"agree": 3, "disagree": 0}, "on_each_pair's_order": {"agree": 2, "disagree": 0, "too_close_to_tell": 1}, "mean_difference": 0.383, "mean_absolute_difference_as_percent_of_the_mean_size": 36.3, "mean_absolute_difference_in_changes_between_members_as_percent_of_their_mean_size": 41.8}}}, {"quantity": "the top's height over the separated reactants, with the site neutral, any molecule in the gas and any carrier at the band edge of Si₀.₇₅Ge₀.₂₅, in eV", "methods_and_checks": ["Plane-wave PAW DFT, with waves that fade out about a cutoff of 510 eV and end at 561, the one k-point (¼, ¼, ¼) and 0.01 eV of Gaussian smearing. A learned potential proposed each route, and r²SCAN and HSE06 each relaxed its ends and its elastic band, unless a member's note says otherwise. The other hybrids are single points on HSE06's path, and the other functionals on r²SCAN's. Each member has its own lowest route, so the partner atoms can differ, as well as what the series changes. A route has a start and an end. Each is this route's own local minimum, with the reactants or the products side by side, and their lowest form can lie well under it. A site alone was relaxed once from the clean stack's structure, with no search for lower forms. Against 10 measured activation energies of H₂'s reaction with dangling bonds and of the H's loss, with zero-point terms, HSE06 was 0.35 eV off on average (16% of their size). That missed our marks, but beat predicting no change between like cases. The others' mean misses were: HISS 0.36 eV (17%), r²SCAN 0.39 eV (18%). At the Si and Ge of a channel, its barriers counted from H₂ in the gas were on average 0.33 eV too low (21%), and its energies to free an H atom 0.48 eV too high (18%). Some of the measured barriers count from H₂ dissolved in the oxide, which could move that first error by 0.1 eV (6%) either way. Those are all in Si, SiGe, SiC or SiO₂, and no other material's, passivant's or step's energy was checked."], "members": [{"member": "at a depth of -0.3 Å (O99, which was bonded to two O, one Ge and one Si)", "HSE06": 2.21, "HISS": 2.31, "r²SCAN": 2.11, "r²SCAN+rVV10": 2.02, "RPBE": 2.43}, {"member": "at a depth of 0.7 Å (O100, which was bonded to four O)", "note": "In r²SCAN another route's start, with the reactants placed otherwise, lies 0.41 eV under this one's, so the barrier from there is that much higher.", "HSE06": 1.66, "HISS": 1.77, "r²SCAN": 1.59, "r²SCAN+rVV10": 1.5, "RPBE": 1.86}, {"member": "at a depth of 1.2 Å (O107, which was bonded to four O)", "note": "The two paths differ in whether Hf245–O249 changes, so some of the functionals' spread may come from that."}]}]}